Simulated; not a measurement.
{"formula": "Ca2Au3In6", "space_group": "P-62m", "property": "optical response and colour of a metal", "method": {"name": "r²SCAN", "program": "dft", "known_error": "In our tests on 21 metals, its reflectance near 633 nm missed the measured one by 4 percentage points in the median, but by 19 to 28 in copper, TiN and AuAl₂, and in an earlier test by 38 in VN."}, "notes": ["The spectrum is that of independent particles, without local fields or spin–orbit coupling. The free electrons' damping isn't calculated, but taken as 0.1 eV. The transitions between bands are smeared by 0.1 eV, and their lifetimes, which would smooth peaks and dips, are left out.", "A reflectance is a flat surface's at normal incidence, and the colour is that of its mirror reflection in daylight. They and ε are means over polarisations. The film is free-standing and has that mean ε, and the sunlight is AM1.5G. The sphere is far smaller than the wavelength, and a value for a range is a mean over photon energy. The dip is the lowest clear local minimum from 390 to 750 nm, and its place is only rough.", "r²SCAN puts the filled d bands of Au too high, so any transitions from them begin too low, in a true metal by some tenths of an eV.", "The lowest plasmon is taken as the first energy at which ε₁ rises through zero with an ε₂ under 2, or under 5 if that zero is sharp. The strongest peak of energy loss can lie far higher. Over 8 eV ε₁ often grazes zero, so the plasmon can be many eV wide, and another zero could have counted. Its energy hasn't been tested against measurement."], "values": {"unscreened_plasma_energy_of_free_electrons_eV": 3.97, "least_unscreened_plasma_energy_over_polarisations_eV": 3.26, "polarisation_of_plasmon_and_onset": "along c", "lowest_plasmon_eV": 10.65, "interband_onset_eV": null, "reflectance_percent": {"450 nm": 58, "550 nm": 62, "633 nm": 58, "650 nm": 59}, "permittivity_at_633_nm": {"ε1": -3.7, "ε2": 22}, "dip_in_reflectance": {"wavelength_nm": 620, "reflectance_percent": 58}, "interband_ε2": {"0.5 eV": 65, "0.75 eV": 71, "1 eV": 57, "1.25 eV": 36, "1.5 eV": 23, "2 eV": 22, "3 eV": 14, "5 eV": 3.8}, "plasmonic_quality_−ε1/ε2_at_633_nm": 0.17, "colour_CIELAB": {"L*": 82, "a*": -3, "b*": 2, "C*": 3}, "sunlight_absorbed_by_an_opaque_piece_percent": 34, "daylight_through_a_10_nm_film_percent": 21, "width_of_hyperbolic_range_eV": 0.0, "absorption_of_a_small_sphere_in_water_um2_per_um3": {"400 to 700 nm": 15, "700 to 1350 nm": 4.3}, "mean_interband_ε2_from_800_to_2500_nm": 50}, "structure": {"cell": {"a": 8.375, "c": 4.526}, "sites": [["Ca", "2c", "1/3", "2/3", 0], ["Au", "3g", 0.3809, 0, 0.5], ["In", "3f", 0.2037, 0, 0], ["In", "3g", 0.6979, 0, 0.5]], "relaxed_in": "r²SCAN", "starting_structure": "a guess, made by putting other elements into a known structure and scaling its cell"}, "ground_state": {"method": "r²SCAN", "program": "dft", "energy_above_hull_meV_per_atom": 55, "magnetic_order": "none"}, "notes_on_the_results": {"notes": ["The free electrons' plasma energy is 3.97 eV (3.3 across c and 5.1 along c). The plasmon is given for light polarised along c, where the crystal conducts best. That polarisation's ε₁ first rises through zero at 0.64 eV, but with an ε₂ of 73 that is too damped to count as a plasmon. The lowest zero that is sharp, or has little loss, is the plasmon at 10.65 eV.", "For light polarised along c, the ε₂ of the transitions between bands is already over 1 at 0.3 eV, the lowest energy that is looked at, so no onset is given. A clear window, in which it stays under 1 just above the plasmon, is looked for only where the plasmon lies under 5 eV.", "At 633 nm, depending on the polarisation, it reflects 61% across c and 53% along c, a contrast of 8 points.", "The absorption of a small sphere of it in water has no strong, clear peak between 0.5 and 5 eV, but rises to 139 μm² per μm³ by 5 eV. The sphere's plasmon needs ε₁ near −3.5 and a small ε₂.", "From 1.72 eV to 1.86 eV, ε₁ is negative for one polarisation and positive for another, and that is the widest of several such stretches. But to count as hyperbolic it has to be larger in size than ε₂ in both, and no such range is 0.05 eV wide. Within that stretch it comes nearest at 1.80 eV, where ε is 1.6 + 24i across c and −12 + 11i along c."]}, "run_times": {"this_property": ["r²SCAN single point with independent-particle optics (11 atoms, 270 k-points, 166 bands, k·p interpolation between the k-points): 2.2 min on 4 vCPUs (AMD EPYC)."]}}